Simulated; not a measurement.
{"formula": "K3CeNp2Se6", "space_group": "C2/m", "property": "relaxed structure and formation energy", "method": {"name": "r²SCAN+rVV10", "program": "dft", "known_error": "On compounds of Pa to Cm in our tests, with or without rVV10, it missed over 50 measured formation enthalpies by 0.07 to 0.08 eV per atom and 147 volumes by 2.2% on average."}, "notes": ["A learned potential took the relaxation's first steps, and DFT finished it. No distortion of lower symmetry was looked for, except any that an order of spins or orbitals brings, so the crystal may be unstable against one.", "The hull is built from a list of measured and predicted phases of these elements, in the same method. Most of those were relaxed by a learned potential and then loosely by DFT, which in a few left the potential's cell as it was.", "In our tests the cohesive energies of Th to Cm missed by up to 1 eV per atom.", "A label such as K1 counts that element's sites, in the structure's order.", "The formation energy is relative to bcc K, fcc Ce, α-Np and trigonal Se.", "Our list of phases has no other structure of this formula, so none was compared.", "r²SCAN leaves the 4f electron of trivalent Ce at the Fermi level, which can make an insulator a metal. A partly filled 4f shell has several states in r²SCAN, and a calculation can end in one that is up to 0.1 eV per atom above the lowest.", "A partly filled 5f shell has several states in r²SCAN, and a calculation can end in one that is up to 0.1 eV per atom above the lowest, with another gap and another ranking of the magnetic orders.", "The moments on neptunium are the spins alone, without the orbital moment, which opposes the spin and is usually as large or larger. The real moments on neptunium, and their order, may be quite different, or they may vanish.", "Neptunium has no stable isotope, so this crystal is radioactive.", "r²SCAN+rVV10 can choose the wrong magnetic order, or give one to a crystal that really has none.", "The moment on Ce is the spin alone, without the orbital moment, which opposes the spin and is usually larger."], "caution": "Some of these results are doubtful; see the notes after them.", "values": {"formation_energy_eV_per_atom": -1.883, "energy_above_hull_meV_per_atom": 0, "cohesive_energy_eV_per_atom": 4.65, "band_gap_eV": 0.8, "gap_is_direct": true, "least_direct_gap_eV": 0.8, "density_g_per_cm3": 5.45, "volume_Å3_per_atom": 30.59, "magnetic_order": "ferromagnetic", "kind_of_order_is_decided_in_this_method": false, "net_moment_μB_per_formula_unit": 9.0, "dimensions_of_bonding": 3, "is_polar": false, "nearest_neighbours_Å": {"Np–Se": 2.96, "Ce–Se": 2.98, "K–Se": 3.29}, "neighbours": {"K1": "6 Se (2 at 3.29 and 4 at 3.32 Å) [KSe₆ octahedron, angles 81 to 99°]", "K2": "6 Se (2 at 3.29 and 4 at 3.31 Å) [KSe₆ octahedron, angles 81 to 99°]", "Ce": "6 Se (2 at 2.98 and 4 at 2.99 Å) [CeSe₆ octahedron, angles 86 to 94°]", "Np": "6 Se (4 at 2.96 and 2 at 2.97 Å) [NpSe₆ octahedron, angles 86 to 93°]", "Se1": "2 Np at 2.97 Å, 1 Ce at 2.98 Å and 3 K (1 at 3.29 and 2 at 3.31 Å)", "Se2": "2 Np at 2.96 Å, 1 Ce at 2.99 Å and 3 K (1 at 3.29, 1 at 3.31 and 1 at 3.32 Å)"}, "lowest_mixture_of_other_formulas": [{"formula": "KNpSe2", "space_group": "R-3m", "share_of_atoms": 0.667, "formation_energy_eV_per_atom": -1.807, "structure_is_from": "Alexandria"}, {"formula": "KCeSe2", "space_group": "R-3m", "share_of_atoms": 0.333, "formation_energy_eV_per_atom": -2.028, "structure_is_by_analogy": true}], "energy_above_that_mixture_meV_per_atom": -2}, "structure": {"cell": {"a": 7.496, "b": 12.969, "c": 7.95, "beta": 108.21}, "sites": [["K", "2a", 0, 0, 0], ["K", "4g", 0, 0.3343, 0], ["Ce", "2d", 0, 0.5, 0.5], ["Np", "4h", 0, 0.167, 0.5], ["Se", "4i", 0.2354, 0, 0.7129], ["Se", "8j", 0.2394, 0.3316, 0.7133]], "relaxed_in": "r²SCAN+rVV10", "before_relaxation": {"source": "a calculated one from the Alexandria database", "space_group": "C2/m", "cell": {"a": 7.448, "b": 12.9, "c": 8.082, "beta": 107.9}, "sites": [["K", "2a", 0, 0, 0], ["K", "4g", 0, 0.3341, 0], ["Ce", "2d", 0, 0.5, 0.5], ["Np", "4h", 0, 0.1668, 0.5], ["Se", "4i", 0.231, 0, 0.7069], ["Se", "8j", 0.2381, 0.331, 0.7071]]}}, "notes_on_the_results": {"notes": ["Through its 6 Se, Ce shares edges with 6 Np. Through its 6 Se, Np shares edges with 3 Ce and 3 Np. That count leaves out K.", "The magnetic order is undecided, since the runs disagree on how the lowest states rank.", "The magnetic order is in doubt, since the runs that ranked the orders may have filled the orbitals differently.", "The band gap is direct, at the zone-boundary point k = (0, 1, 0). Both edges of the gap belong to the majority spin. The valence bands are as high at Γ, to within 0.01 eV. The conduction bands are as low at the zone-boundary point k = (0.5, 0.5, −0.5), to within 0.01 eV. r²SCAN puts the filled 5f levels of neptunium too high and the empty ones too low, so the real gap may be much wider than r²SCAN's. Here k is in the reciprocal axes of the conventional cell.", "Its bands and formation energy have no values with spin–orbit coupling, since the further runs for that didn't find the crystal's gap again, even without the coupling. In r²SCAN+rVV10 their gaps are 0.40 eV with it and 0.55 eV without it, on their own k-mesh."]}, "run_times": {"relaxation_and_ground_state": ["The learned potential PET-OMat, first guess at the structure, which DFT may not use (12 atoms): 7 s on 4 vCPUs (Intel Xeon).", "r²SCAN+rVV10 single point, 5 runs (12 atoms, spin-polarised): from 4.5 min to 8.2 min (both of those: 32 k-points, light settings) on 4 vCPUs (Intel Xeon), summing to 34 min.", "r²SCAN+rVV10 single point, 17 runs (spin-polarised): from 42 s (24 atoms, 18 k-points, light settings) to 20 min (24 atoms, 75 k-points) on 16 vCPUs, summing to 59 min.", "r²SCAN+rVV10 single point (24 atoms, 75 k-points, spin-polarised): 23 min on 32 vCPUs (Intel Xeon).", "r²SCAN+rVV10 relaxation, 2 runs (spin-polarised): 2.2 min (12 atoms, 60 k-points, 6 steps) and 23 min (24 atoms, 12 k-points, 4 steps) on 16 vCPUs.", "r²SCAN+rVV10 relaxation (24 atoms, 75 k-points, spin-polarised, 5 steps): 67 min on 32 vCPUs (Intel Xeon).", "r²SCAN+rVV10 relaxation, with its SCF unconverged, 2 runs (24 atoms, spin-polarised): 4.1 min (12 k-points) and 22 min (75 k-points) on 16 vCPUs (Intel Xeon).", "r²SCAN+rVV10 single point, with its SCF unconverged (24 atoms, 75 k-points, spin-polarised): 9.5 min on 16 vCPUs (AMD EPYC).", "r²SCAN+rVV10 single point with band energies, 4 runs (12 atoms, spin-polarised): from 1.7 min (32 k-points, bands at 13 k-points) to 9.0 min (5×5×5 k-mesh, bands at 137 k-points) on 16 vCPUs, summing to 24 min.", "r²SCAN+rVV10+SOC single point with band energies, 2 runs (12 atoms, 32 k-points): 11 min (bands at 13 k-points) and 20 min (with a search for the band edges over many further k-points) on 16 vCPUs (Intel Xeon).", "Together these used 97 vCPU-hours."]}}